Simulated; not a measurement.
{"step": "SiHOH* → OH* + SiH*", "face": "Ru(10-11)", "about": "Part of a network of reactions for the thermal atomic layer deposition of Ru on itself. The slab was cut from the crystal at rev-vdW-DF2's lattice (a = 2.711, c = 4.276 Å), and is 6.5 Å thick, with its lowest 50% of atoms held. In rev-vdW-DF2 its surface energy is 10% above that of the lowest face that was tried, (0001). In rev-vdW-DF2's tests of this slab with Cl, CO and an adatom, a finer k-mesh than the energies' moved an energy of adsorption by up to 0.02 eV (1.0%), a wider cell (where the site was the same) by 0.008 eV (0.4%), and more held layers by 0.09 eV (4.8%), where the percentages are of those energies' mean size.", "method": "Plane-wave PAW DFT in our DFT code. rev-vdW-DF2 made the structures and vibrations, from starts that learned potentials proposed, and r²SCAN+rVV10, optB88-vdW and RPBE are single points on those structures. optB88-vdW is close kin to rev-vdW-DF2, so their agreement shows little, and RPBE has no dispersion, so it binds large fragments too weakly. A star marks what is adsorbed. Each fragment is alone in its cell on a clean face, where a film that grows is crowded and rough. Energies are electronic, with no zero-point energy unless they say so. The slab is Ru56, with its lowest 28 atoms held, in a cell of 0.93 nm² by 22.5 Å, with a dipole correction. Its k-mesh is 2×2 shifted for structures and 3×3 for energies, which are extrapolated from a Gaussian smearing of 0.2 eV. Each energy had a search for lower electronic states. rev-vdW-DF2's also tested for a magnet, and the other methods have spin only where it found one. Wavenumbers are with the slab held still, so by the reduced mass the stretch of a bond to one of its atoms is too low, by up to about half where that atom is much the lighter. Reactants and products are each at their lowest found, and apart, from runs that aren't among those timed here. Atoms count as bonded within 1.22 times the sum of their covalent radii plus 0.1 Å, and hollows of different stacking aren't told apart.", "search": "The learned potential PET-MAD began 18 scans and 40 guesses with the bonds half made, and refined the lowest, which it also tried at 24 other places. Another learned potential climbed from 32 copies of the lowest tops. DFT tried 4 of the lowest paths, and a lower one may exist. Moves between sites and conformers are taken to be faster than the step. One calculator jumped between all these structures, which is the likely cause of any warning on its trajectory's energy.", "known_errors": ["Against 15 barriers of small molecules on Ru, Rh, Ir and NiAl, derived from measurements (three are those of functionals that match molecular beams, one of them RPBE), the mean absolute error was 0.41 eV (46% of the mean size) in rev-vdW-DF2, 0.50 (55%) in r²SCAN+rVV10, 0.35 (39%) in optB88-vdW and 0.16 (18%) in RPBE. On average rev-vdW-DF2 put the 7 from the gas 0.56 eV (77%) too low, the 5 splittings on the surface 0.29 eV (31%) too low and the 3 recombinations 0.28 eV (22%) too high. In rev-vdW-DF2, 29 differences between them of over 0.2 eV (0.87 on average) were 58% off, and 86% had the right sign. So rev-vdW-DF2 missed our pass mark (0.2 eV and 25%, with differences under 50% off and 85% right in sign). RPBE met it. Trends between faces are barely tested. No measured case had a halogen, a precursor or a large ligand, or was on Mo or a silicide.", "A random 162 steps were searched again on PET-MAD alone, about three times as hard and from another seed. In rev-vdW-DF2 its top was over 0.1 eV lower (about 14% of a typical barrier) in 24, and that much higher in 11. Only 10 of the lower ones were converged saddles that lead to the products, and those were at most 0.5 eV lower.", "As a test of the program alone, VASP made r²SCAN+rVV10 single points on the same structures for 1099 steps of smaller fragments without spin. Its barriers differed from our DFT code's by a mean 0.004 eV (0.6% of their mean size), and by at most 0.03."], "outcome": "The top is a saddle that was converged on DFT's forces, with a negative curvature along its mode. DFT relaxations from its two sides gave the structures before and after it. Those could stop at 0.05 eV/Å, so either may be a shelf and no true minimum.", "top_above_the_reactants_eV": {"rev-vdW-DF2": 0.71, "r²SCAN+rVV10": 0.77, "optB88-vdW": 0.71, "RPBE": 0.91, "range": "0.20 eV, 26% of their mean size (0.06 eV without RPBE)"}, "reaction_energy_eV": {"rev-vdW-DF2": -0.12, "r²SCAN+rVV10": -0.15, "optB88-vdW": -0.1, "RPBE": 0.15, "range": "0.30 eV, 231% of their mean size (0.05 eV without RPBE)", "signs": "differ, but only by RPBE's"}, "rates": {"about": "By transition-state theory, at kT/h over the highest in free energy of the top and the two sides, with no tunnelling, diffusion or count of equivalent paths. Where two fragments meet, a constant is per site, and is to be multiplied by both coverages. The adsorbate's atoms vibrate harmonically on a rigid slab, with imaginary modes and those under 50 cm⁻¹ raised to that, which understates the entropy of what is loosely bound.", "°C": [200, 300, 400], "forward": {"rev-vdW-DF2_zero_point_change_to_the_top_eV": 0.01, "rev-vdW-DF2_prefactor_over_the_top_at_300_°C_per_s": "1.3e+12", "log10_rate_constant_per_s": {"rev-vdW-DF2": [4.5, 5.8, 6.8], "r²SCAN+rVV10": [3.9, 5.3, 6.3], "optB88-vdW": [4.5, 5.9, 6.8], "RPBE": [2.3, 4.0, 5.2], "range": [2.2, 1.9, 1.6], "range_without_RPBE": [0.6, 0.6, 0.5]}}, "backward": {"rev-vdW-DF2_zero_point_change_to_the_top_eV": 0.0, "rev-vdW-DF2_prefactor_over_the_top_at_300_°C_per_s": "6.9e+12", "log10_rate_constant_per_s": {"rev-vdW-DF2": [4.0, 5.6, 6.6], "r²SCAN+rVV10": [3.0, 4.8, 6.0], "optB88-vdW": [4.3, 5.8, 6.9], "RPBE": [4.7, 6.2, 7.2], "range": [1.7, 1.4, 1.2], "range_without_RPBE": [1.3, 1.0, 0.9]}}}, "in_rev-vdW-DF2": {"apart": {"SiHOH*": "Si to 3 Ru; H to 1 Ru", "OH*": "O to 3 Ru", "SiH*": "Si to 4 Ru"}, "along_the_path": {"before": {"eV_against_the_top_on_the_structures_mesh": -0.09, "parting_O1–Si3_Å": 1.78, "bonded": "O to 1 Ru; Si to 4 Ru"}, "top": {"eV_against_the_top_on_the_structures_mesh": 0.0, "parting_O1–Si3_Å": 1.93, "bonded": "O to 1 Ru; Si to 4 Ru"}, "after": {"eV_against_the_top_on_the_structures_mesh": -0.61, "parting_O1–Si3_Å": 3.1, "bonded": "O to 3 Ru; Si to 4 Ru"}}, "at_the_top": {"bonds_to_the_slab_Å": {"O1–Ru(s)": [2.21], "Si3–Ru(s)": [2.45, 2.49, 2.51, 2.52]}, "own_bonds_Å": {"O1–H2": 0.98, "O1–Si3": 1.93, "Si3–H4": 1.5}, "bader_charge_e": 0.06, "bader_charges_e": {"O1": -1.22, "H2": 0.56, "Si3": 1.34, "H4": -0.61}, "work_function_eV": {"clean": 5.2, "with_it": 4.83}, "d_band_centre_of_the_bonded_atoms_when_clean_eV": -1.38, "largest_move_of_a_slab_atom_Å": 0.08, "wavenumbers_cm-1": "75i 150 195 238 305 398 435 579 711 798 2059 3525", "structure_Å": "O1 0.00 0.00 1.76; H2 0.11 -0.76 2.38; Si3 -1.75 0.74 1.43; H4 -2.10 0.80 2.89; Ru(s) -0.59 -0.68 -0.25; Ru(s) -0.65 2.10 -0.28; Ru(s) -3.33 2.11 0.03; Ru(s) -3.31 -0.67 0.06"}}, "run_times": ["a search for a fragment's poses with the learned potential PET-MAD (60 atoms): 323 s on 16 vCPUs (Intel Xeon).", "a search for a step's saddles with the learned potential PET-MAD (60 atoms): 618 s on 16 vCPUs (AMD EPYC).", "rev-vdW-DF2 search for a saddle and its ends in our DFT code, with the learned potential PET-MAD choosing the steps, 2 runs (60 atoms): 393 to 538 s each on 16 vCPUs (AMD EPYC, Intel Xeon).", "rev-vdW-DF2 relaxation of a slab in our DFT code (56 atoms): 27 s on 16 vCPUs (AMD EPYC).", "rev-vdW-DF2 single point on a slab in our DFT code, with a search for lower electronic states, 3 runs (56 to 60 atoms): 19 to 218 s each on 16 vCPUs (AMD EPYC).", "r²SCAN+rVV10 single point on a slab in our DFT code, with a search for lower electronic states, 2 runs (56 to 60 atoms): 131 to 134 s each on 16 vCPUs (AMD EPYC).", "optB88-vdW single point on a slab in our DFT code, with a search for lower electronic states, 2 runs (56 to 60 atoms): 43 to 45 s each on 16 vCPUs (AMD EPYC).", "RPBE single point on a slab in our DFT code, with a search for lower electronic states, 2 runs (56 to 60 atoms): 64 to 65 s each on 16 vCPUs (Intel Xeon).", "searches for saddles and their ends with a learned potential, and not DFT (60 atoms): 22 s on one shared H100.", "rev-vdW-DF2 force constants of an adsorbate by finite differences in our DFT code (60 atoms): 449 s on 16 vCPUs (Intel Xeon)."]}